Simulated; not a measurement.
{"formula": "Ca11Si4O18S", "space_group": "I4/mmm", "property": "Seebeck coefficient against doping and temperature", "of": {"carriers": "electrons"}, "method": {"name": "Boltzmann equation at a constant relaxation time, on r²SCAN's bands with spin–orbit coupling", "program": "The DFT code and BoltzTraP2 26.3.1", "known_error": "In our only tests with gaps over 1 eV in r²SCAN, on three oxides and TiCoSb, whose gaps reach 2.2 eV, it fell short of all 14 measured coefficients, typically by a third."}, "notes": ["BoltzTraP2 interpolated the bands from 67 k-points that symmetry leaves distinct, and misses further points near the edges by about 2 meV.", "Each mass is that of one parabolic band with as many electrons and the same conductivity or Seebeck coefficient.", "The values without an axis are for grains of all orientations side by side.", "While one sign of carrier conducts, the coefficient depends on how the relaxation time changes with energy, and not on its length. The second set of values has scattering in proportion to the density of states, which in doped crystals missed measurements by more, nearly always falling short, and sometimes had the wrong sign.", "The highest power factor is sought among the dopings of 10¹⁷ to 10²¹ per cm³ that give the coefficient the carriers' own sign, and leave the Fermi level within 0.5 eV of the gap.", "Doping only moves the Fermi level in the static crystal's bands, which is crude at 10²¹ per cm³. Phonon drag and polarons are left out, and whether the crystal can be so doped or so heated isn't calculated.", "The remaining notes are on the crystal's structure and ground state.", "A measured crystal that otherwise matches it is reported with a distortion to a lower symmetry, which the calculated one lacks.", "The gap in r²SCAN is typically 20 to 30% too narrow, by our tests."], "caution": "Some of these results are doubtful; see the notes after them.", "values": {"net_doping_per_cm3": [1e+18, 1e+19, 1e+20, 1e+21], "seebeck_coefficient_microvolt_per_K": {"300 K": [-397, -208, -66, null], "600 K": [-488, -293, -120, null], "900 K": [-542, -345, -162, null]}, "seebeck_coefficient_with_scattering_by_density_of_states_microvolt_per_K": {"300 K": [-346, -163, -41, null], "600 K": [-437, -244, -81, null], "900 K": [-489, -293, -115, null]}, "seebeck_coefficient_by_axis_microvolt_per_K": {"a": {"300 K": [-397, -207, -66, null], "600 K": [-488, -293, -120, null], "900 K": [-542, -345, -162, null]}, "c": {"300 K": [-397, -208, -66, null], "600 K": [-488, -293, -120, null], "900 K": [-542, -346, -163, null]}}, "conductivity_over_relaxation_time_1e18_per_ohm_m_s": {"300 K": [0.058, 0.58, 5.4, null], "600 K": [0.056, 0.55, 5.3, null], "900 K": [0.053, 0.53, 5.1, null]}, "conductivity_over_relaxation_time_by_axis_1e18_per_ohm_m_s": {"a": {"300 K": [0.061, 0.6, 5.7, null], "600 K": [0.058, 0.58, 5.5, null], "900 K": [0.056, 0.55, 5.3, null]}, "c": {"300 K": [0.053, 0.53, 5.0, null], "600 K": [0.051, 0.51, 4.8, null], "900 K": [0.049, 0.49, 4.7, null]}}, "fermi_level_above_the_conduction_band_bottom_eV": {"300 K": [-0.05, 0.02, 0.16, null], "600 K": [-0.16, -0.04, 0.14, null], "900 K": [-0.3, -0.11, 0.12, null]}, "conductivity_mass_in_electron_masses": {"300 K": [0.49, 0.49, 0.52, null], "600 K": [0.51, 0.51, 0.53, null], "900 K": [0.53, 0.53, 0.55, null]}, "seebeck_mass_in_electron_masses": {"300 K": [0.47, 0.48, 0.49, null], "600 K": [0.48, 0.48, 0.49, null], "900 K": [0.49, 0.49, 0.49, null]}, "highest_power_factor_over_relaxation_time_1e10_W_per_m_K2_s": {"300 K": 2.8, "600 K": 7.7, "900 K": 14}, "doping_at_that_power_factor_per_cm3": {"300 K": 3e+19, "600 K": 8e+19, "900 K": 1e+20}, "seebeck_coefficient_at_that_power_factor_microvolt_per_K": {"300 K": -131, "600 K": -137, "900 K": -139}, "gap_of_these_bands_eV": 4.18}, "structure": {"cell": {"a": 10.425, "c": 8.829}, "sites": [["Ca", "2a", 0, 0, 0], ["Ca", "4c", 0, 0.5, 0], ["Ca", "16n", 0, 0.2492, 0.3011], ["Si", "8h", 0.2107, 0.2107, 0], ["O", "4d", 0, 0.5, 0.25], ["O", "16l", 0.1813, 0.3642, 0], ["O", "16m", 0.1446, 0.1446, 0.149], ["S", "2b", 0, 0, 0.5]], "relaxed_in": "r²SCAN", "starting_structure": "a measured one from the Crystallography Open Database"}, "ground_state": {"method": "r²SCAN", "program": "dft", "energy_above_hull_meV_per_atom": 21, "magnetic_order": "none"}, "notes_on_the_results": {"notes": ["The bands have a gap of 4.18 eV, against a gap of 4.18 eV without spin–orbit coupling.", "Within 0.3 eV of their bottom, the conduction bands have minima at Γ (one valley).", "A null Seebeck coefficient at one doping is where the Fermi level would lie over 0.5 eV beyond the gap, which wasn't calculated.", "The remaining notes are on the crystal's structure and ground state.", "The crystal's relaxation began in space group I-4m2 with 34 atoms in the primitive cell, and ended within 0.03 Å of the higher symmetry of space group I4/mmm."]}, "run_times": {"this_property": ["r²SCAN+SOC single point with band energies, 3 runs (34 atoms, 3×3×3 k-mesh): from 17 s (bands at 3 k-points) to 95 s (bands at 78 k-points) on 16 vCPUs (AMD EPYC), summing to 2.4 min.", "BoltzTraP2, band interpolation and Boltzmann transport (34 atoms, 14 bands, 67 irreducible k-points): 5 s on 4 vCPUs (AMD EPYC).", "BoltzTraP2, band interpolation and search for valleys (34 atoms, 14 bands, 67 irreducible k-points): 3 s on 4 vCPUs (AMD EPYC).", "Together these used 38 vCPU-minutes."]}}